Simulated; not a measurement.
{"formula": "Sc2Au4ZnSn", "space_group": "R-3m", "property": "optical response and colour of a metal", "method": {"name": "r²SCAN", "program": "dft", "known_error": "In our tests on 21 metals, its reflectance near 633 nm missed the measured one by 4 percentage points in the median, but by 19 to 28 in copper, TiN and AuAl₂, and in an earlier test by 38 in VN."}, "notes": ["The spectrum is that of independent particles, without local fields or spin–orbit coupling. The free electrons' damping isn't calculated, but taken as 0.1 eV. The transitions between bands are smeared by 0.1 eV, and their lifetimes, which would smooth peaks and dips, are left out.", "A reflectance is a flat surface's at normal incidence, and the colour is that of its mirror reflection in daylight. They and ε are means over polarisations. The film is free-standing and has that mean ε, and the sunlight is AM1.5G. The sphere is far smaller than the wavelength, and a value for a range is a mean over photon energy.", "r²SCAN puts the filled d bands of Au too high, so any transitions from them begin too low, in a true metal by some tenths of an eV.", "The lowest plasmon is taken as the first energy at which ε₁ rises through zero with an ε₂ under 2, or under 5 if that zero is sharp. The strongest peak of energy loss can lie far higher. Over 8 eV ε₁ often grazes zero, so the plasmon can be many eV wide, and another zero could have counted. Its energy hasn't been tested against measurement."], "values": {"unscreened_plasma_energy_of_free_electrons_eV": 4.82, "least_unscreened_plasma_energy_over_polarisations_eV": 4.74, "polarisation_of_plasmon_and_onset": "none, as they are those of the mean ε", "lowest_plasmon_eV": 12.36, "interband_onset_eV": null, "reflectance_percent": {"450 nm": 49, "550 nm": 58, "633 nm": 66, "650 nm": 67}, "permittivity_at_633_nm": {"ε1": -11, "ε2": 17}, "interband_ε2": {"0.5 eV": 70, "0.75 eV": 53, "1 eV": 44, "1.25 eV": 35, "1.5 eV": 28, "2 eV": 16, "3 eV": 11, "5 eV": 7.4}, "plasmonic_quality_−ε1/ε2_at_633_nm": 0.64, "colour_CIELAB": {"L*": 81, "a*": 3, "b*": 9, "C*": 9}, "sunlight_absorbed_by_an_opaque_piece_percent": 35, "daylight_through_a_10_nm_film_percent": 30, "width_of_hyperbolic_range_eV": 0.0, "absorption_of_a_small_sphere_in_water_um2_per_um3": {"400 to 700 nm": 20, "700 to 1350 nm": 4.1}, "mean_interband_ε2_from_800_to_2500_nm": 44}, "structure": {"cell": {"a": 4.693, "c": 23.228}, "sites": [["Sc", "6c", 0, 0, 0.2483], ["Au", "6c", 0, 0, 0.1164], ["Au", "6c", 0, 0, 0.3675], ["Zn", "3a", 0, 0, 0], ["Sn", "3b", 0, 0, 0.5]], "relaxed_in": "r²SCAN", "starting_structure": "a calculated one from the Alexandria database"}, "ground_state": {"method": "r²SCAN", "program": "dft", "energy_above_hull_meV_per_atom": 81, "magnetic_order": "none"}, "notes_on_the_results": {"notes": ["The free electrons' plasma energy is 4.82 eV (4.7 across c and 5.0 along c). With the transitions between bands, the lowest plasmon lies at 12.36 eV, where the mean ε₁ rises through zero and ε₂, with the free electrons' part, is 1.2.", "The mean ε₂ of the transitions between bands is already over 1 at 0.3 eV, the lowest energy that is looked at, so no onset is given. A clear window, in which it stays under 1 just above the plasmon, is looked for only where the plasmon lies under 5 eV.", "The absorption of a small sphere of it in water has no strong, clear peak between 0.5 and 5 eV, but rises to 67 μm² per μm³ by 5 eV. The sphere's plasmon needs ε₁ near −3.5 and a small ε₂."]}, "run_times": {"this_property": ["r²SCAN single point with independent-particle optics (8 atoms, 500 k-points, 117 bands, k·p interpolation between the k-points): 80 s on 4 vCPUs (AMD EPYC)."]}}